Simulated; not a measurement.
{"formula": "YHfCo4", "space_group": "F-43m", "property": "magnetic ground state among collinear orders", "method": {"name": "r²SCAN", "program": "dft", "known_error": "On metals of V to Ni other than oxides and halides in our tests, it told rightly whether a magnet has a net moment or is an antiferromagnet in 82 of 96, made strong magnets' net moments 14% too large on average, and gave moments to 13 of 22 that have no magnetic order. Its competing phases and elements may have used any of our builds. Put on one zero, their energies agreed within 0.13 meV per atom in nine of ten, but about one magnetic run in fifty ended in another state."}, "notes": ["The moments are spins alone, and a site's is that within a sphere whose radius is about 0.4 of its atom's shortest bond.", "The values with spin–orbit coupling rest on a further run, with no atom moved and the spins started along c. All the others leave it out.", "Moments that are too large can reverse the polarisation's sign, as they do in iron.", "r²SCAN puts the magnetic metals Cr, Fe and Co too low in energy beside many of their compounds, so one that has been made can seem unstable, most of all where that element is among its competing phases.", "In our tests r²SCAN made most magnetic metals' net moments too large, a few by over half. A weak moment can be several times too large, and even a large one may not be real."], "caution": "Some of these results are doubtful; see the notes after them.", "structure": {"cell": {"a": 7.023}, "sites": [["Y", "4a", 0, 0, 0], ["Hf", "4c", 0.25, 0.25, 0.25], ["Co", "16e", 0.6244, 0.6244, 0.6244]], "relaxed_in": "r²SCAN", "starting_structure": "a calculated one from the Alexandria database"}, "values": {"magnetic_order": "ferromagnetic", "kind_of_order_is_decided_in_this_method": true, "net_moment_μB_per_formula_unit": 3.76, "magnetisation_T": 0.51, "site_moments_μB": {"Y": -0.25, "Hf": -0.42, "Co": 1.36}, "spin_polarisation_at_fermi_level_percent": -28, "with_spin_orbit": {"sizes_of_spin_moments_μB": {"Y": 0.25, "Hf": 0.42, "Co": 1.36}, "net_spin_moment_μB_per_formula_unit": 3.76}, "without_it_on_the_same_k_points": {"sizes_of_spin_moments_μB": {"Y": 0.25, "Hf": 0.42, "Co": 1.36}, "net_spin_moment_μB_per_formula_unit": 3.75}, "list_of_orders": [{"order": "parallel spins", "energy_meV_per_magnetic_atom": 0}, {"order": "spins opposed in half of the Co–Co pairs at 2.47 Å and none at 2.50 Å", "energy_meV_per_magnetic_atom": 62}, {"order": "spins opposed in none of the Co–Co pairs at 2.47 Å and half at 2.50 Å", "energy_meV_per_magnetic_atom": 76}, {"order": "spins opposed in 2/3 of the Co–Co pairs at 2.47 Å and none at 2.50 Å", "energy_meV_per_magnetic_atom": 88}]}, "ground_state": {"method": "r²SCAN", "program": "dft", "energy_above_hull_meV_per_atom": 98}, "notes_on_the_results": {"notes": ["By their coarse meshes of k-points, the list's energies can be several meV off.", "The polarisation is averaged over about 0.1 eV, and is negative since it favours the minority spin.", "The opposed moments on Y and Hf are too small to count in the order's name, and over 0.5 μB they would make it ferrimagnetic.", "This is the lowest state found from nine collinear starts. The list's distances and energies, per Co, are from rougher runs with fewer k-points, on the structure relaxed from parallel spins. With the two compared states relaxed and with the full k-points, the best other state lies 41 meV per Co higher. The list leaves out further states, from +113 up.", "The best other state, which lay at +62 meV per Co in the rougher runs, has relaxed into a structure that differs from the ground state's by a strain of up to 4.3% and shifts of up to 0.05 Å. A start with parallel spins that is relaxed from there reaches no clearly lower form."]}}